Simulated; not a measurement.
{"formula": "Sr3BN3", "space_group": "P4/mmm", "property": "point defect", "of": {"defect": "interstitial B"}, "method": {"name": "HSE06 supercell at one k-point, with the atoms held where r²SCAN left them after a search in PBEsol, and corrected for its size", "program": "VASP 6.6.1, with our DFT code for the band gap and the permittivities, and pydefect 0.10.1 for the correction"}, "notes": ["Only its likeliest places were calculated, so a lower one may have been missed. Only the nearest neighbours are listed, so longer bonds may be left out.", "A shallow level's depth isn't the hybrid's own, since the model takes its mass and permittivity from the study in r²SCAN."], "caution": "Some of these results are doubtful; see the notes after them.", "structure": {"cell": {"a": 3.825, "c": 8.395}, "sites": [["Sr", "1a", 0, 0, 0], ["Sr", "2h", 0.5, 0.5, 0.2858], ["B", "1b", 0, 0, 0.5], ["N", "1c", 0.5, 0.5, 0], ["N", "2g", 0, 0, 0.3392]], "relaxed_in": "r²SCAN", "starting_structure": "a calculated one from the Open Quantum Materials Database"}, "values": {"host_band_gap_eV": 1.33, "stable_charges": [3, 2, 1, 0], "further_charges_may_be_stable": true, "transition_levels": [{"charges": "+3/+2", "above_valence_band_eV": 1.22, "below_conduction_band_eV": 0.11, "kind": "shallow donor"}, {"charges": "+2/+1", "above_valence_band_eV": 1.28, "below_conduction_band_eV": 0.05, "kind": "shallow donor"}, {"charges": "+1/0", "above_valence_band_eV": 1.31, "below_conduction_band_eV": 0.01, "kind": "shallow donor"}]}, "ground_state": {"method": "r²SCAN", "program": "our DFT code", "energy_above_hull_meV_per_atom": 0, "magnetic_order": "none"}, "notes_on_the_results": {"notes": ["Charges from +3 to +1 were calculated, in a supercell of 56 atoms whose images lie 10.8 Å apart. There, at one mean-value k-point, away from Γ, VASP relaxed about 22 defect structures with PBEsol, and then, with r²SCAN, the best at each charge that the defect held. A relaxation stops, often at its first step in the second functional, once it is predicted to gain under 4 meV more in the first or 8 meV in the second, and that gain is counted. One that runs out of steps may have up to 50 meV left. The size correction (after Kumagai and Oba) uses a static permittivity of 17 to 21 by axis.", "VASP then ran HSE06 on four of the defect's structures and on the perfect cell, with the atoms held. Those are the states that were stable in r²SCAN or might become so, and the hybrid hasn't tested any other charge. The valence-band top is the perfect cell's highest level, moved by r²SCAN's step from its k-point to the true top, and the gap of 1.3 eV is HSE06's by our DFT code.", "As the Fermi level rises through the gap, the defect's charge goes from +3 to +2, then +1, then 0. (+3/+2) is shallow: no deeper state of its electron was found, and a hydrogen-like model with a calculated band mass of 0.33 free-electron masses binds it by roughly 0.11 eV. (+2/+1) is shallow: no deeper state of its electron was found, and a hydrogen-like model with a calculated band mass of 0.33 free-electron masses binds it by roughly 0.049 eV. (+1/0) is shallow: no supercell had that charge, and a hydrogen-like model with a calculated band mass of 0.33 free-electron masses binds it by roughly 0.012 eV. No negative state was found to be stable in the gap.", "At a charge of +3, it has 2 N at 1.34 Å.", "No run was made at a charge of 0, so a deeper state there isn't ruled out. No run was made at a negative charge, since the search stops where PBEsol shows no level of the defect's own for more electrons, so such a state isn't ruled out.", "The search started with this B in the crystal's open spaces, in a bond, and sharing a site with an atom of each element, though the outermost charges may have begun only in the open spaces. Where that left a charge with several likely forms, r²SCAN relaxed each, and chose among them. At +3 the hybrid was also run on a form or spin that lay a little higher, and took the lower by its own energies. A lower form that none of the starts leads to isn't ruled out.", "The remaining notes are on the crystal's structure and ground state.", "At its size, the gap in r²SCAN is typically 20 to 40% too narrow, by our tests, and can be under half the real one."], "on_the_method": {"known_error": "This sort of defect wasn't checked systematically, but donors' levels deeper than 0.1 eV were 0.3 eV from measured ones on average, and anion vacancies' 0.5 eV."}}, "run_times": {"this_property": ["Our DFT code, r²SCAN single point (7 atoms, 72 k-points): 6 s on 4 vCPUs (Intel Xeon).", "Our DFT code, HSE06 single point (7 atoms, 128 k-points): 18 s on 16 vCPUs (Intel Xeon).", "Our DFT code, r²SCAN single point with band energies (7 atoms, 144 k-points, bands at 4 k-points): 8 s on 4 vCPUs (Intel Xeon).", "Our DFT code, r²SCAN DFPT Γ-point phonons, permittivity and Born charges with their ground state (7 atoms, 192 k-points, 605-point k-mesh for the density and further k-points of its own for the field's response): 23 s on 16 vCPUs (AMD EPYC).", "pydefect, finite-size charge corrections, 32 runs: 2 to 4 s each on 4 vCPUs, summing to 92 s.", "Its runs, timed or not, include those on the perfect crystal, and the semilocal search for the defect's structures."]}}